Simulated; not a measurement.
{"formula": "V2WMn", "space_group": "P4/mmm", "property": "altermagnetism and spin splitting", "method": {"name": "r²SCAN", "program": "dft", "known_error": "Its classing of a given order agreed with a second analysis for all 137 antiferromagnets in our tests, so it is as sure as the calculated order and structure."}, "notes": ["In the calculated order, spins are opposed in all of the Mn–V pairs at 2.61 Å and in none of the V–V pairs at 2.99 Å. The real crystal's pattern can be another.", "The values leave out spin–orbit coupling.", "The remaining notes are on the crystal's structure and ground state.", "r²SCAN can give a metal moments that are too large, or that the real one lacks, and can choose the wrong order."], "structure": {"cell": {"a": 3.031, "c": 6.066}, "sites": [["V", "2g", 0, 0, 0.2534], ["W", "1c", 0.5, 0.5, 0], ["Mn", "1d", 0.5, 0.5, 0.5]], "relaxed_in": "r²SCAN", "starting_structure": "a calculated one from the Alexandria database"}, "values": {"is_altermagnet": false, "largest_spin_moment_within_a_sphere_μB": 2.82}, "ground_state": {"method": "r²SCAN", "program": "dft", "energy_above_hull_meV_per_atom": 49, "magnetic_order": "antiferromagnetic"}, "notes_on_the_results": {"notes": ["It isn't an altermagnet, since a translation takes one spin's atoms to the other's, which makes the two spins' bands the same at every k-point. None of the orders that were searched is one."]}}